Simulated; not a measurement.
{"formula": "Sr2MgNpS5", "space_group": "Cmc2_1", "property": "electric field gradients and quadrupole couplings", "method": {"name": "r²SCAN", "program": "dft", "known_error": "In our tests on 74 crystals, none a known magnet or with a U, 83 quadrupole couplings lay typically 10% from the measured ones, but small ones can be far off, and in four salts with nearly degenerate d orbitals Fe's Mössbauer splittings were mostly 1.6 to 3 times too large."}, "notes": ["The gradients are for atoms at rest. Vzz is the tensor's principal value of largest size. A coupling is the size of eQVzz/h, for the isotope's tabulated quadrupole moment Q (Stone, IAEA, INDC(NDS)-0833, 2021). A site's number counts its element's sites in the structure's order.", "Spin–orbit coupling is left out, which can move the gradients at and beside Np. In our tests it moved some heavy elements' by next to nothing, and Bi's in Bi₂Se₃ by over half.", "The gradients are those of the magnetic state, whose order, uneven filling of the orbitals or slight distortion can give a site a gradient or an asymmetry that the structure's symmetry forbids. Where it makes a site's atoms differ, the largest is given. An NQR line leaves out the hyperfine field of that order, which would split it.", "The remaining notes are on the crystal's structure and ground state.", "A partly filled 5f shell has several states in r²SCAN, and a calculation can end in one that is up to 0.1 eV per atom above the lowest, with another gap and another ranking of the magnetic orders.", "The ground state's moments on neptunium are the spins alone, without the orbital moments that spin–orbit coupling brings. The real moments on neptunium, and their order, may be quite different, or they may vanish.", "r²SCAN puts the filled 5f levels of neptunium too high and the empty ones too low, so the real gap may be much wider than r²SCAN's.", "With spin–orbit coupling a gap in r²SCAN is usually too narrow, so it needn't be nearer the real one than the gap without.", "r²SCAN can choose the wrong magnetic order, or give one to a crystal that really has none."], "caution": "Some of these results are doubtful; see the notes after them.", "structure": {"cell": {"a": 4.091, "b": 17.038, "c": 12.618}, "sites": [["Sr", "4a", 0, 0.1036, 0], ["Sr", "4a", 0, 0.1272, 0.3853], ["Mg", "4a", 0, 0.4782, 0.2259], ["Np", "4a", 0, 0.2131, 0.6746], ["S", "4a", 0, 0.0587, 0.6353], ["S", "4a", 0, 0.2809, 0.0307], ["S", "4a", 0, 0.3044, 0.314], ["S", "4a", 0, 0.3701, 0.6858], ["S", "4a", 0, 0.4971, 0.9114]], "relaxed_in": "r²SCAN", "starting_structure": "a calculated one from the Alexandria database"}, "values": {"sites": {"Sr1": {"Vzz_1e21_V_per_m2": 5.18, "asymmetry": 0.95, "isotope": "87Sr", "quadrupole_coupling_size_MHz": 38.2, "highest_NQR_line_MHz": 5.88}, "Sr2": {"Vzz_1e21_V_per_m2": 3.93, "asymmetry": 0.42, "isotope": "87Sr", "quadrupole_coupling_size_MHz": 29.0, "highest_NQR_line_MHz": 4.76}, "Mg": {"Vzz_1e21_V_per_m2": 2.23, "asymmetry": 0.46, "Vzz_axis": "towards a neighbouring S", "isotope": "25Mg", "quadrupole_coupling_size_MHz": 10.7, "highest_NQR_line_MHz": 3.1}, "Np": {"Vzz_1e21_V_per_m2": null}, "S1": {"Vzz_1e21_V_per_m2": -0.57, "asymmetry": 0.56, "isotope": "33S", "quadrupole_coupling_size_MHz": 0.951, "highest_NQR_line_MHz": 0.499}, "S2": {"Vzz_1e21_V_per_m2": -2.14, "asymmetry": 0.69, "isotope": "33S", "quadrupole_coupling_size_MHz": 3.59, "highest_NQR_line_MHz": 1.93}, "S3": {"Vzz_1e21_V_per_m2": -0.62, "asymmetry": 0.54, "isotope": "33S", "quadrupole_coupling_size_MHz": 1.04, "highest_NQR_line_MHz": 0.545}, "S4": {"Vzz_1e21_V_per_m2": -1.21, "asymmetry": 0.72, "isotope": "33S", "quadrupole_coupling_size_MHz": 2.04, "highest_NQR_line_MHz": 1.1}, "S5": {"Vzz_1e21_V_per_m2": 1.19, "asymmetry": 0.71, "isotope": "33S", "quadrupole_coupling_size_MHz": 1.99, "highest_NQR_line_MHz": 1.07}}}, "ground_state": {"method": "r²SCAN", "program": "dft", "energy_above_hull_meV_per_atom": 31, "magnetic_order": "antiferromagnetic"}, "notes_on_the_results": {"notes": ["In 10²¹ V/m², Vzz comes out as +14.8 (asymmetry 0.55) at Np. That isn't given as a value, since the f shell may be partly filled, and this calculation can't be relied on for which of its orbitals are filled.", "Where the asymmetry is near 1, Vzz's sign and axis say little.", "The remaining notes are on the crystal's structure and ground state.", "The ground state's band edges weren't searched for again with spin–orbit coupling, so its gap with that may be too wide."]}, "run_times": {"this_property": ["r²SCAN single point with electric field gradients (36 atoms, 48 k-points, spin-polarised): 25 min on 16 vCPUs (Intel Xeon)."]}}